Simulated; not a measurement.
{"property": "adsorption energy", "adsorbate": "Co(CO)3(NO)", "adsorbate_name": "tricarbonyl(nitrosyl)cobalt", "adsorbate_formula": "C3CoNO4", "surface": "bare TiN(100)", "series": ["Adsorption of compounds of Co on bare TiN(100), changing the ligands", "Adsorption of Co(CO)3(NO) on the metals, nitrides and oxides that meet in selective deposition, changing the surface"], "definition": "The energy of the slab with one adsorbate, less those of the relaxed clean slab and the free adsorbate, so that a negative one means binding. It has no zero-point, thermal or spin–orbit term.", "method": "Plane-wave PAW DFT, with a dipole correction and Gaussian smearing of 0.2 eV, extrapolated to none. r²SCAN+rVV10 relaxed the slabs at a cutoff of 570 eV with a shifted 2×2 mesh, and their energies are single points with a Γ-centred 3×3 mesh. rev-vdW-DF2 and vdW-DF2 each relaxed the lowest structure and its references again, with no search of its own (so a looser form may be lower in it) and with the slab scaled to its own lattice, at 510 eV (570 for vdW-DF2). The free adsorbate is in a box, at Γ with 0.01 eV of smearing, relaxed from a conformer that the learned potential OrbMol chose. The DFT code's cutoffs are the middle of a smooth edge, and its single points have its search for lower electronic states. The slab's runs have no spin, and that with the adsorbate was tested for a magnetic state.", "slab": "The slab was cut from the bulk crystal, with 4 atomic layers. The lowest 2 are held at the bulk's places. Its cell has 52 Ti and 52 N, and one adsorbate on one side, which is 0.86 per nm².", "search": "The learned potential PET-MAD with D3 and another learned potential proposed poses from 240 starts and 48 further moves. DFT took a few steps in 10 trials, and went on to relax 3. The search was for the whole molecule, and didn't look for its reactions, whose products may lie much lower. Starts were put in contact, so a barrier may lie between the gas and a structure here.", "known_errors": "Against 5 measured energies of small molecules on RuO₂, IrO₂ and TiN, r²SCAN+rVV10 failed our check. It missed them by 0.47 eV on average (41% of their mean), mostly binding too strongly. The other methods' errors in the energies were 31% in rev-vdW-DF2, 17% in vdW-DF2 and 36% in RPBE. None of those adsorbates had Co. Against the RPA on its own structures, on Cu, Ru, Mo and TiN, r²SCAN+rVV10 bound molecules more strongly by 0.42 eV on average (44%, in 38 cases), and atoms and radicals by 0.45 eV (12%, in 17). rev-vdW-DF2 did so by 21% and 13%. In 70 random cases, two searches that were at least as thorough as this one differed by over 0.05 eV in five (by up to 1.2 eV, or about 50%), and in a sixth only one of them found a minimum with the molecule whole. So a lower structure is missed in a few per cent or more. In 25 cases, 1.3 to 2 times the area moved the energy by 0.02 eV on average (1%), and 0.19 at most. On ten metallic faces two more held layers moved CO's and O's energies by 0.06 eV on average (2%), and by 0.13 at most. ", "doubts": ["Some of these results are doubtful; see the notes after them."], "adsorption_energy_eV": {"r²SCAN+rVV10": -2.66, "rev-vdW-DF2": -1.93, "vdW-DF2": null}, "why_null": {"vdW-DF2": "It didn't keep this form in that functional. It is split into C3CoO3 (bonded to the surface's Ti) and NO (bonded to the surface's Ti). Within the adsorbate 1 Co–N bond opened."}, "agreement": "The 2 functionals agree on the sign. They span 0.73 eV, or 27% of r²SCAN+rVV10's value.", "in_r²SCAN+rVV10": {"geometry": {"about": "A bond here is a distance within 0.4 Å of the sum of two covalent radii, or 0.3 Å with H.", "binding": "Its N is bonded to 1 Ti of the surface; 3 of its O are each bonded to 1 Ti of the surface; its Co is bonded to 1 Ti of the surface.", "bonds_to_the_surface": {"adsorbate N (which had bonds to 1 Co and 1 O) to surface Ti (which had 5 N among its neighbours)": {"ang": [1.87], "bond_index_ICOBI": [1.19]}, "adsorbate O (which had bonds to 1 N) to surface Ti (which had 5 N among its neighbours)": {"ang": [1.91], "bond_index_ICOBI": [0.81]}, "adsorbate O (which had bonds to 1 C) to surface Ti (which had 5 N among its neighbours)": {"ang": [2.27, 2.28], "bond_index_ICOBI": [0.23, 0.21]}, "adsorbate Co (which had bonds to 3 C and 1 N) to surface Ti (which had 5 N among its neighbours)": {"ang": [2.92], "bond_index_ICOBI": [0.2]}}, "height_of_its_lowest_N_over_the_outermost_N_and_Ti_ang": 1.93, "its_most_changed_bonds_free_and_adsorbed_ang": {"Co–N": [[1.637, 2.004]], "N–O": [[1.151, 1.354]], "Co–C": [[1.782, 1.718], [1.782, 1.718], [1.782, 1.766]]}, "angles_free_and_adsorbed_deg": {"at its bonded N": [[179.7], [115.6]]}, "largest_move_in_the_slab_but_for_H_ang": {"Ti": 0.4}, "shortest_distance_to_its_periodic_images_ang": 6.37}, "parts_of_the_energy_eV": {"straining_the_slab": 2.3, "straining_the_adsorbate": 3.48, "between_its_periodic_images_without_the_slab": 0.0, "joining_the_two_in_those_shapes": -8.44}, "rVV10's_term_within_the_whole_eV": -0.6, "bader_charges_e": {"net_on_the_adsorbate's_atoms": -1.9, "at_its_closest_bonds_before_and_after": {"adsorbate N (which had bonds to 1 Co and 1 O)": [0.13, -0.51], "adsorbate O (which had bonds to 1 N)": [-0.41, -0.7], "adsorbate O (which had bonds to 1 C)": [-1.18, -1.29], "adsorbate Co (which had bonds to 3 C and 1 N)": [0.78, 0.59]}}, "dipole_of_the_free_adsorbate_debye": 0.54, "work_function_clean_and_covered_eV": [2.78, 4.52], "d_band_centre_of_the_clean_site_from_the_fermi_level_eV": {"Ti": 0.83}, "other_relaxed_structures": [{"binding": "Its N is bonded to 1 Ti of the surface; 3 of its O are each bonded to 1 Ti of the surface.", "closest_bonds": ["adsorbate N (which had bonds to 1 Co and 1 O) to surface Ti (which had 5 N among its neighbours), 1.96 Å", "adsorbate O (which had bonds to 1 N) to surface Ti (which had 5 N among its neighbours), 2.04 Å"], "energy_from_the_same_zero_eV": -2.6}, {"binding": "Its N is bonded to 2 Ti of the surface; 3 of its O are each bonded to 1 Ti of the surface; its Co is bonded to 1 Ti of the surface; 1 of its C is bonded to 1 Ti of the surface.", "closest_bonds": ["adsorbate N (which had bonds to 1 Co and 1 O) to surface Ti (which had 5 N among its neighbours), 1.91 Å", "adsorbate O (which had bonds to 1 N) to surface Ti (which had 5 N among its neighbours), 1.96 Å"], "energy_from_the_same_zero_eV": -2.52}], "structure": {"about": "In Å, from the slab's nearest atom, with z along the outward normal.", "cell_ang": [[10.77, 0.0, 0.0], [0.0, 10.77, 0.0], [0.0, 0.0, 27.0]], "adsorbate": ["Co 1.39 -1.13 2.39", "C 0.92 -0.81 4.07", "O 0.64 -0.63 5.16", "C 1.32 -2.83 2.17", "O 1.06 -3.96 1.94", "C 2.71 -0.07 2.12", "O 3.64 0.65 1.91", "N -0.44 -0.83 1.62", "O -1.28 -1.88 1.70"], "nearest_atoms_of_the_slab": ["Ti 0.00 0.00 0.00", "Ti -1.68 -2.39 -0.10", "Ti 4.12 0.88 -0.30", "Ti 0.81 -4.11 -0.32", "N 0.41 -2.07 -0.43", "N 2.05 0.50 -0.38", "N -2.13 -0.33 -0.36", "Ti 2.46 -1.62 -0.28", "N 2.90 -3.68 -0.29", "N 4.54 -1.20 -0.27", "N 1.22 -6.17 -0.28", "N 3.70 2.96 -0.26", "N -1.27 -4.51 -0.26", "N -3.75 -2.84 -0.25", "N 6.20 1.30 -0.25", "N -0.44 2.14 -0.25", "Ti 1.63 2.55 -0.41", "Ti 3.29 -5.74 -0.40", "Ti -4.18 -0.77 -0.40", "Ti -2.50 1.72 -0.40"]}}, "as_the_other_functionals_relaxed_it": {"rev-vdW-DF2": {"lattice_longer_by_percent": 0.1, "bond_from_its_N_to_Ti_ang": 1.91}}, "orbital_levels_from_the_vacuum_eV": {"about": "An empty level within 1.2 eV of the vacuum is left out.", "r²SCAN+rVV10": {"free_adsorbate": {"highest_filled": -6.6, "lowest_empty": -3.25}}}, "notes_on_the_results": {"doubts": ["It counts as whole, but has 1 Co–N bond stretched by over 18%, and so has gone part of the way to a reaction."]}, "runs_below": "They are those on the slab with its adsorbate, and any that ran out of memory. The references' had like inputs, and are left out with their warnings. The first steps were stopped after six on purpose, which the DFT code can call a failure.", "run_times": ["relaxations with a learned potential, and not DFT (113 atoms): 35 s on one shared H100.", "search for poses with the learned potential PET-MAD-S 1.6.0 and D3 (113 atoms): 750 s on 16 vCPUs (Intel Xeon).", "r²SCAN+rVV10 first steps from several poses in the DFT code, 3 runs (113 atoms): 390 to 983 s each on 8 vCPUs (AMD EPYC).", "r²SCAN+rVV10 relaxation, 3 runs (113 atoms): 265 to 335 s each on 8 vCPUs (AMD EPYC).", "r²SCAN+rVV10 single point, 3 runs (113 atoms): 218 to 1,369 s each on 16 vCPUs (AMD EPYC).", "run in the DFT code that needed more memory: 362 s on 8 vCPUs (AMD EPYC).", "rev-vdW-DF2 relaxation (113 atoms): 201 s on 8 vCPUs (AMD EPYC).", "rev-vdW-DF2 single point (113 atoms): 90 s on 16 vCPUs (AMD EPYC).", "vdW-DF2 relaxation (113 atoms): 330 s on 8 vCPUs (AMD EPYC).", "vdW-DF2 single point (113 atoms): 83 s on 16 vCPUs (AMD EPYC)."]}